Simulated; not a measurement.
{"property": "hyperfine couplings of a paramagnetic defect, as ESR and ENDOR would see them", "host": "α-quartz SiO₂", "formula": "SiO2", "defect": "Hf on a site of Si next to Hf on a site of Si", "symbol": "Hf_Si–Hf_Si", "charge": 1, "spin_S": "1/2", "method": "Every coupling is calculated by DFT, and not measured, in the plane-wave PAW program VASP 6.6.1 (a patched build), with the tensors as in Szász, Hornos, Marsman and Gali (Phys. Rev. B 88, 075202). Each is under its method's name: the screened hybrid HSE06; DD-PBE0, an unscreened hybrid with a share of 1/ε∞ = 0.417 of exact exchange (with ε∞ from r²SCAN in our DFT code); the meta-GGA r²SCAN; or the GGA PBEsol. With less exact exchange a trapped carrier tends to spread further. The cell has 144 sites, on r²SCAN's lattice from our DFT code, with the Γ point alone, a cutoff of 400 eV and the PAW files Hf_sv, O and Si_GW. The starting structure and the spin came from an earlier search over sites, shapes and spins, in r²SCAN and HSE06 in our DFT code. HSE06 relaxed it at that spin, aiming at forces under 0.05 eV/Å. Each method was then made self-consistent at that one structure and spin, from HSE06's orbitals. The contact term includes VASP's perturbative term for the core's polarisation at O, which VASP finds with a GGA's potential in every method. It leaves out the frozen core's polarisation at Hf and Si. No quadrupole coupling is given for Hf, as the field gradient there depends too much on the PAW file or on spin–orbit coupling. The calculation is scalar-relativistic, with no spin–orbit coupling, and so has no g shift and no orbital term. It has no vibrations either. Nuclear spins, moments and abundances are from EasySpin's table, after Stone (IAEA INDC(NDS)-0658 and 0650).", "lab_check": "For nuclei other than transition-metal guests' own, the method passed its check against 73 measured couplings of 45 centres: HSE06's median error in a coupling's size was 7%, with 65 within 30%. DD-PBE0's was 7%, r²SCAN's 10% and PBEsol's 19%. HSE06's median error in 16 measured quadrupole couplings' sizes was 8%, and 58 of 71 centres had the point group of their source's model. Signs weren't checked, and many of the measured values were read from abstracts or from others' tables. Another 8 measured centres have no finished calculation.", "known_error": "In tests in HSE06 on a few centres, the largest coupling of the atom with the most spin changed by up to 7% in a cell twice as large (5 centres, in SiC, AlN, Si₃N₄ and HfO₂), by up to 3% with a higher cutoff and finer grids (9 centres), and by under 1% when relaxed further (10). In the first two of those tests, weaker couplings changed by up to 11% and 6%. All of those were at the Γ point. For five more centres in smaller cells of InGaZnO₄, In₂O₃ and ZnO, three of them at a mean-value point, the higher cutoff and finer grids changed none by over 4%. In narrower gaps the spin reaches further, and the errors are larger: for Se⁺ in Si, in PBEsol, 512 sites on a mesh changed the nearest Si's coupling by about 20%, and a weaker one by over a factor of two. Each PAW file was tested on a few small radicals or free ions, against all-electron X2C in PySCF in the same functional, with the coupling's operator by our own code. Each isotope below has VASP's error in a for the worst test with s-like spin, and for the worst with pure p or d spin, whose a comes from polarisation alone, where there was such a test. Those errors are percentages of the all-electron HSE06 value, and a positive one lies on the side away from zero. With p or d spin, much of r²SCAN's and PBEsol's difference from HSE06 in a is this error in the core's treatment, so b and the atoms' spins compare the functionals more fairly. The field gradients weren't tested in that way. Quadrupole couplings of B, Zn, Ga, Ge and In may be somewhat off. Searching 61 defects again, with three times the random moves, found a lower state at 7 of their 183 stable charges (4%).", "definitions": "Couplings are for H = S·A·I, with the state's whole spin S, and include the sign of the isotope's magnetic moment. The isotropic part a is the contact term. The axial part b is half of the dipolar principal value of largest size, so an axial tensor has a + 2b along its axis and a − b across it. At g = 2, 28.0 MHz splits a line by 1 mT. Vzz is the electric field gradient's principal value of largest size, and η is |Vxx − Vyy|/|Vzz|. In the methods other than HSE06, b and Vzz are from the principal values whose axes lie nearest to HSE06's. An atom's spin is the net spin, in electrons, of all the space that is nearer to it than to any other atom, so a vacancy's is shared among its neighbours. The parts by angular momentum are those within its PAW sphere, which misses much of a diffuse orbital and can take in some of a neighbour's. Places are in Å from the defect's middle. They and the axes are in the Cartesian frame of the primitive cell below. A small v is a vacancy.", "structure_in_HSE06": {"in_words": "One Hf lies 0.40 Å from a 4-fold site of Si, with 4 O at 1.90 to 2.08 Å. One Hf lies between the sites, with 6 O at 1.90 to 2.84 Å. A 4-fold site of Si is empty, 2.72 Å from the Hf and 1.12 Å from the Hf. Those two atoms are 3.79 Å apart.", "atoms_as_element_x_y_z_spin": ["Hf -1.67 0.45 -1.30 0.00", "Hf 1.21 -0.50 0.96 -0.02", "O 0.20 0.76 -0.45 0.88", "O -0.40 -1.56 0.81 0.00", "O -3.00 -0.09 -0.06 0.01", "O 2.40 -0.47 -0.53 0.05", "O -1.80 -0.84 -2.69 0.00", "O -2.37 1.99 -2.17 0.00", "O 0.75 1.10 1.94 0.07"]}, "spin_on_all_atoms_by_element": {"HSE06": {"Hf": -0.02, "O": 1.02, "Si": 0.0}, "DD-PBE0": {"Hf": -0.02, "O": 1.02, "Si": 0.0}, "r²SCAN": {"Hf": -0.03, "O": 1.03, "Si": 0.0}, "PBEsol": {"Hf": -0.02, "O": 1.02, "Si": 0.0}}, "isotopes": {"¹⁷⁷Hf": {"I": "7/2", "γ/2π_MHz/T": 1.728, "Q_barn": 3.37, "natural_abundance_percent": 18.6, "tests_on_radicals": {"with pure d spin": "none", "with s-like spin": {"all_electron_a_in_HSE06_MHz": 511, "VASP's_error_percent": {"HSE06": 10, "r²SCAN": 10, "PBEsol": 12}}, "VASP's_error_in_b_in_HSE06_percent": -7}}, "¹⁷O": {"I": "5/2", "γ/2π_MHz/T": -5.774, "Q_barn": -0.0256, "natural_abundance_percent": 0.038, "tests_on_radicals": {"with s-like spin": {"all_electron_a_in_HSE06_MHz": -275, "VASP's_error_percent": {"HSE06": 3, "r²SCAN": 15, "PBEsol": 6}}, "with pure p spin": {"all_electron_a_in_HSE06_MHz": -58.8, "VASP's_error_percent": {"HSE06": 5, "r²SCAN": 69, "PBEsol": 19}}, "VASP's_error_in_b_in_HSE06_percent": 2}}, "²⁹Si": {"I": "1/2", "γ/2π_MHz/T": -8.465, "natural_abundance_percent": 4.6832, "tests_on_radicals": {"with s-like spin": {"all_electron_a_in_HSE06_MHz": -416, "VASP's_error_percent": {"HSE06": 1, "r²SCAN": -5, "PBEsol": 2}}, "with pure p spin": {"all_electron_a_in_HSE06_MHz": -145, "VASP's_error_percent": {"HSE06": 3, "r²SCAN": -15, "PBEsol": 8}}, "VASP's_error_in_b_in_HSE06_percent": -1}}}, "about_the_shells": "No symmetry was imposed on the runs. The approximate point group has those of the crystal's operations that keep the nearby atoms within 0.07 Å (0.2 Å in a flexible network, if its bonds match), and the main spins and their couplings within 15%, in HSE06 or on a mesh if one was run. Spins and tensors are averaged over it, since the supercell and its k-point often have less symmetry than the defect. Where they split like nuclei by more than that, the group found is too low. A shell is the nuclei of one element that lie about as far from the defect's middle and whose principal values match within about 5% of the largest, by symmetry or by chance. Its values are their mean, and its place, neighbours and axis are those of one of them. Only the defect's own atoms, those with the most spin and the most strongly coupled are given, and none that lies nearly as close to the defect's image in the next cell. The values are for one frozen structure, whose spin can be gathered on fewer atoms than ESR finds. A real centre that hops or tunnels between like distortions shows their average, and one on another of the host's sites may differ.", "approximate_point_group": "C1", "shells": [{"nucleus": "¹⁷⁷Hf", "count": 1, "role": "the defect's own", "place_Å": "-1.67 0.45 -1.30", "from_the_nearest_atom_with_the_most_spin_Å": 2.08, "neighbours": "4 O at 1.90 to 2.08 Å", "spin_on_each_atom": {"HSE06": -0.003, "DD-PBE0": -0.003, "r²SCAN": -0.006, "PBEsol": -0.004}, "spin_in_its_sphere_in_HSE06": {"s": -0.001, "p": 0.001, "d": -0.009}, "isotropic_a_MHz": {"HSE06": -25.5, "DD-PBE0": -28.4, "r²SCAN": -25.2, "PBEsol": -20.5}, "axial_b_MHz": {"HSE06": 4.2, "DD-PBE0": 4.09, "r²SCAN": 4.17, "PBEsol": 4.24}, "principal_values_in_HSE06_MHz": [-30.5, -28.9, -17.1], "axis_of_b_in_HSE06": "-0.51 0.45 0.73"}, {"nucleus": "¹⁷⁷Hf", "count": 1, "role": "the defect's own", "place_Å": "1.21 -0.50 0.96", "from_the_nearest_atom_with_the_most_spin_Å": 2.14, "neighbours": "6 O at 1.90 to 2.84 Å", "spin_on_each_atom": {"HSE06": -0.02, "DD-PBE0": -0.019, "r²SCAN": -0.02, "PBEsol": -0.016}, "spin_in_its_sphere_in_HSE06": {"s": -0.001, "p": -0.001, "d": -0.021}, "isotropic_a_MHz": {"HSE06": -29.5, "DD-PBE0": -30.6, "r²SCAN": -31.4, "PBEsol": -29.5}, "axial_b_MHz": {"HSE06": -0.36, "DD-PBE0": -0.44, "r²SCAN": -0.3, "PBEsol": -0.17}, "principal_values_in_HSE06_MHz": [-30.2, -29.4, -28.8]}, {"nucleus": "¹⁷O", "count": 1, "role": "the one with the most spin in HSE06", "place_Å": "0.20 0.76 -0.45", "neighbours": "2 Hf at 2.08 to 2.14 Å", "spin_on_each_atom": {"HSE06": 0.876, "DD-PBE0": 0.924, "r²SCAN": 0.817, "PBEsol": 0.699}, "spin_in_its_sphere_in_HSE06": {"s": 0.012, "p": 0.688}, "isotropic_a_MHz": {"HSE06": -41.6, "DD-PBE0": -52.8, "r²SCAN": -90.3, "PBEsol": -22.0}, "core's_part_of_a_in_HSE06_MHz": 108, "axial_b_MHz": {"HSE06": -127, "DD-PBE0": -133, "r²SCAN": -120, "PBEsol": -101}, "principal_values_in_HSE06_MHz": [-296, 86.3, 85.0], "axis_of_b_in_HSE06": "-0.42 0.46 0.78", "quadrupole_coupling_eQVzz/h_MHz": {"HSE06": -14.9, "DD-PBE0": -15.7, "r²SCAN": -13.8, "PBEsol": -11.3}, "η_in_HSE06": 0.26}, {"nucleus": "¹⁷O", "count": 1, "place_Å": "0.75 1.10 1.94", "from_the_nearest_atom_with_the_most_spin_Å": 2.47, "neighbours": "1 Si at 1.62 Å and 1 Hf at 1.93 Å", "spin_on_each_atom": {"HSE06": 0.07, "DD-PBE0": 0.047, "r²SCAN": 0.094, "PBEsol": 0.127}, "spin_in_its_sphere_in_HSE06": {"s": 0.003, "p": 0.064}, "isotropic_a_MHz": {"HSE06": -20.5, "DD-PBE0": -20.7, "r²SCAN": -25.3, "PBEsol": -16.9}, "core's_part_of_a_in_HSE06_MHz": 10.3, "axial_b_MHz": {"HSE06": -12.6, "DD-PBE0": -9.02, "r²SCAN": -16.4, "PBEsol": -20.5}, "principal_values_in_HSE06_MHz": [-45.8, -8.13, -7.63], "axis_of_b_in_HSE06": "0.46 -0.15 0.87", "quadrupole_coupling_eQVzz/h_MHz": {"HSE06": -2.66, "DD-PBE0": -2.88, "r²SCAN": -2.35, "PBEsol": -2.18}, "η_in_HSE06": 0.11}, {"nucleus": "¹⁷O", "count": 1, "place_Å": "2.40 -0.47 -0.53", "from_the_nearest_atom_with_the_most_spin_Å": 2.51, "neighbours": "1 Si at 1.61 Å and 1 Hf at 1.90 Å", "spin_on_each_atom": {"HSE06": 0.049, "DD-PBE0": 0.035, "r²SCAN": 0.062, "PBEsol": 0.082}, "spin_in_its_sphere_in_HSE06": {"s": 0.001, "p": 0.045}, "isotropic_a_MHz": {"HSE06": -7.49, "DD-PBE0": -8.88, "r²SCAN": -9.64, "PBEsol": -4.2}, "core's_part_of_a_in_HSE06_MHz": 7.38, "axial_b_MHz": {"HSE06": -9.12, "DD-PBE0": -7.06, "r²SCAN": -11.1, "PBEsol": -13.3}, "principal_values_in_HSE06_MHz": [-25.7, 1.83, 1.44], "axis_of_b_in_HSE06": "0.90 -0.33 0.30", "quadrupole_coupling_eQVzz/h_MHz": {"HSE06": -2.69, "DD-PBE0": -2.88, "r²SCAN": -2.38, "PBEsol": -2.25}, "η_in_HSE06": 0.43}, {"nucleus": "²⁹Si", "count": 1, "place_Å": "1.61 2.41 2.33", "from_the_nearest_atom_with_the_most_spin_Å": 3.53, "neighbours": "4 O at 1.59 to 1.63 Å", "spin_on_each_atom": {"HSE06": 0.0, "DD-PBE0": 0.0, "r²SCAN": 0.0, "PBEsol": 0.0}, "spin_in_its_sphere_in_HSE06": {"d": 0.001}, "isotropic_a_MHz": {"HSE06": 3.05, "DD-PBE0": 2.2, "r²SCAN": 4.73, "PBEsol": 5.74}, "axial_b_MHz": {"HSE06": -0.42, "DD-PBE0": -0.36, "r²SCAN": -0.45, "PBEsol": -0.53}, "principal_values_in_HSE06_MHz": [3.65, 3.29, 2.21], "axis_of_b_in_HSE06": "0.51 0.77 0.39"}, {"nucleus": "²⁹Si", "count": 1, "place_Å": "3.23 0.34 -1.64", "from_the_nearest_atom_with_the_most_spin_Å": 3.29, "neighbours": "4 O at 1.60 to 1.61 Å", "spin_on_each_atom": {"HSE06": 0.0, "DD-PBE0": 0.0, "r²SCAN": 0.0, "PBEsol": 0.0}, "isotropic_a_MHz": {"HSE06": 1.83, "DD-PBE0": 1.66, "r²SCAN": 2.41, "PBEsol": 2.4}, "axial_b_MHz": {"HSE06": -0.42, "DD-PBE0": -0.42, "r²SCAN": -0.41, "PBEsol": -0.36}, "principal_values_in_HSE06_MHz": [2.35, 2.15, 1.0], "axis_of_b_in_HSE06": "0.93 -0.10 -0.34"}, {"nucleus": "²⁹Si", "count": 1, "place_Å": "-0.98 -2.05 -3.36", "from_the_nearest_atom_with_the_most_spin_Å": 4.22, "neighbours": "4 O at 1.61 Å", "spin_on_each_atom": {"HSE06": 0.0, "DD-PBE0": 0.0, "r²SCAN": 0.0, "PBEsol": 0.0}, "isotropic_a_MHz": {"HSE06": -0.67, "DD-PBE0": -0.61, "r²SCAN": -0.52, "PBEsol": -0.08}, "axial_b_MHz": {"HSE06": -0.25, "DD-PBE0": -0.24, "r²SCAN": -0.26, "PBEsol": -0.25}, "principal_values_in_HSE06_MHz": [-1.17, -0.52, -0.32], "axis_of_b_in_HSE06": "-0.02 0.76 0.65"}], "agreement_between_methods": {"about": "Each is against HSE06. The overlap is 1 − Σ|s − s′|/Σ(|s| + |s′|) over all atoms, and is 1 where their spins are the same. The counts and the mean are over the shells above that have a principal value of 5 MHz or more in HSE06, and the mean is of the changes' sizes, in the principal value whose axis lies nearest to that of HSE06's largest.", "DD-PBE0": {"overlap_of_the_atoms'_spins": 0.95, "shells_with_the_same_sign_of_a": "5 of 5", "same_strongest_shell": true, "mean_change_in_the_largest_principal_value_percent": 9}, "r²SCAN": {"overlap_of_the_atoms'_spins": 0.94, "shells_with_the_same_sign_of_a": "5 of 5", "same_strongest_shell": true, "mean_change_in_the_largest_principal_value_percent": 14}, "PBEsol": {"overlap_of_the_atoms'_spins": 0.83, "shells_with_the_same_sign_of_a": "5 of 5", "same_strongest_shell": true, "mean_change_in_the_largest_principal_value_percent": 18}}, "host_crystal": {"space_group": "P3_221", "primitive_cell_Å": ["4.9192 0.0000 0.0000", "-2.4596 4.2602 0.0000", "0.0000 0.0000 5.4160"], "supercell_matrix": [[-2, 1, 0], [-2, -3, 0], [2, 1, 2]], "nearest_image_Å": 13}, "run_times": ["a rough start in PBEsol or PBEsol+U, an HSE06 relaxation, and the couplings in HSE06 and then in the three other methods, in VASP (144 atoms): 6,317 s on 16 vCPUs (Intel Xeon)."]}